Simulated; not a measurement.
{"formula": "SrZr3N4", "space_group": "P6_3/mmc", "property": "electric field gradients and quadrupole couplings", "method": {"name": "r²SCAN", "program": "dft", "known_error": "In our tests on 74 crystals, 83 quadrupole couplings of various elements lay typically 10% from the measured ones, and within 25% four times in five, though small ones can be far off."}, "notes": ["The gradients are for atoms at rest. Vzz is the tensor's principal value of largest size. A coupling is the size of eQVzz/h, for the isotope's tabulated quadrupole moment Q (Stone, IAEA, INDC(NDS)-0833, 2021). A site's number counts its element's sites in the structure's order."], "caution": "Some of these results are doubtful; see the notes after them.", "values": {"sites": {"Sr": {"Vzz_1e21_V_per_m2": -14.8, "asymmetry": 0.0, "isotope": "87Sr", "quadrupole_coupling_size_MHz": 109, "highest_NQR_line_MHz": 18.1}, "Zr1": {"Vzz_1e21_V_per_m2": 0.16, "asymmetry": 0.0, "isotope": "91Zr", "quadrupole_coupling_size_MHz": 0.661, "highest_NQR_line_MHz": 0.198}, "Zr2": {"Vzz_1e21_V_per_m2": 2.12, "asymmetry": 0.0, "isotope": "91Zr", "quadrupole_coupling_size_MHz": 9.03, "highest_NQR_line_MHz": 2.71}, "N1": {"Vzz_1e21_V_per_m2": 0.58, "asymmetry": 0.0, "Vzz_axis": "along c", "isotope": "14N", "quadrupole_coupling_size_MHz": 0.286, "highest_NQR_line_MHz": 0.214}, "N2": {"Vzz_1e21_V_per_m2": -0.41, "asymmetry": 0.0, "Vzz_axis": "along c", "isotope": "14N", "quadrupole_coupling_size_MHz": 0.203, "highest_NQR_line_MHz": 0.152}}}, "structure": {"cell": {"a": 3.293, "c": 22.457}, "sites": [["Sr", "2c", "1/3", "2/3", 0.25], ["Zr", "2a", 0, 0, 0], ["Zr", "4f", "1/3", "2/3", 0.6184], ["N", "4e", 0, 0, 0.1702], ["N", "4f", "1/3", "2/3", 0.0589]], "relaxed_in": "r²SCAN", "starting_structure": "a calculated one from the Alexandria database"}, "ground_state": {"method": "r²SCAN", "program": "dft", "energy_above_hull_meV_per_atom": 7, "magnetic_order": "none"}, "notes_on_the_results": {"notes": ["By Löwdin's projections, N1's p orbital along the axis of Vzz holds 1.39 electrons, and the two across it 1.42 each on average; N2's p orbital along the axis of Vzz holds 1.43 electrons, and the two across it 1.42 each on average. These counts move charge from anions to cations, so they compare only between sites with like neighbours, and to about 0.03 electron. In our tests an imbalance of under 0.2 electron followed the gradient poorly.", "At Sr, Zr1 and Zr2, a coarser mesh of k-points may change the gradient by up to a quarter, or by 0.04 × 10²¹ V/m² where it is small."]}, "run_times": {"this_property": ["r²SCAN single point with electric field gradients (16 atoms, 1,083 k-points): 10 s on 16 vCPUs (Intel Xeon).", "r²SCAN single point with electric field gradients (16 atoms, 675 k-points): 29 s on 4 vCPUs (Intel Xeon).", "r²SCAN single point (16 atoms, 675 k-points): 39 s on 4 vCPUs (Intel Xeon).", "Together these used 7.2 vCPU-minutes."]}}